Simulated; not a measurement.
{"formula": "HfAl2", "space_group": "P6_3/mmc", "property": "Seebeck coefficient against doping and temperature", "of": {"carriers": "holes"}, "method": {"name": "Boltzmann equation at a constant relaxation time, on HSE06's bands with spin–orbit coupling, as our own script fitted them to its levels and r²SCAN's", "program": "The DFT code and BoltzTraP2 26.3.1", "known_error": "In our tests on five undoped semimetals at 300 K, it had the wrong sign in two, and missed the measured coefficients by 8 to 79 μV/K, while it gave another, Fe₂VAl, a false gap of about 1 eV. In later tests with the DFT code on ScAs and WSi₂, whose bands overlap by over 1 eV, it had the right signs, and missed their small coefficients by up to 7 μV/K. Our only test on a doped crystal whose bands overlap by over 0.1 eV in r²SCAN was Cu₃SbSe₄, which is really a semiconductor, and there it missed measured coefficients by up to 370 μV/K. Our checks add no k-points between the lines that a note describes, so a value can occasionally be off by several times what they show, above all where many bands cross near an edge, as in a supercell."}, "notes": ["Each mass is that of one parabolic band with as many holes and the same conductivity or Seebeck coefficient. Those are of the holes alone, and count the undoped crystal's own among them.", "The values without an axis are for grains of all orientations side by side.", "While one sign of carrier conducts, the coefficient depends on how the relaxation time changes with energy, and not on its length. The second set of values has scattering in proportion to the density of states, which in doped crystals missed measurements by more, nearly always falling short, and sometimes had the wrong sign. Among undoped semimetals it had the measured sign in CoSi, NbP, NbAs, TaAs and ScAs, but on r²SCAN's bands not in Fe₂VAl.", "Doping only moves the Fermi level in the static crystal's bands, which is crude at 10²¹ per cm³. Phonon drag and polarons are left out, and whether the crystal can be so doped or so heated isn't calculated."], "caution": "Some of these results are doubtful; see the notes after them.", "values": {"net_doping_per_cm3": [1e+18, 1e+19, 1e+20, 1e+21], "seebeck_coefficient_microvolt_per_K": {"300 K": [-10, -10, -5, 38], "600 K": [-2, -2, 3, 40], "900 K": [-2, -2, 1, 31]}, "seebeck_coefficient_with_scattering_by_density_of_states_microvolt_per_K": {"300 K": [-7, -6, 1, 2], "600 K": [-27, -27, -23, 2], "900 K": [-32, -32, -30, -12]}, "seebeck_coefficient_by_axis_microvolt_per_K": {"a": {"300 K": [-18, -17, -10, 49], "600 K": [-3, -2, 3, 49], "900 K": [-1, 0, 4, 37]}, "c": {"300 K": [null, null, null, 20], "600 K": [-1, -1, 2, 26], "900 K": [-6, -5, -3, 21]}}, "conductivity_over_relaxation_time_1e18_per_ohm_m_s": {"300 K": [80, 80, 79, 100], "600 K": [97, 97, 97, 110], "900 K": [110, 110, 110, 120]}, "conductivity_over_relaxation_time_by_axis_1e18_per_ohm_m_s": {"a": {"300 K": [69, 69, 68, 91], "600 K": [89, 89, 88, 100], "900 K": [110, 110, 110, 120]}, "c": {"300 K": [100, 100, 100, 120], "600 K": [110, 110, 110, 120], "900 K": [130, 130, 130, 130]}}, "undoped_seebeck_coefficient_microvolt_per_K": {"300 K": -10, "600 K": -2, "900 K": -2}, "undoped_seebeck_coefficient_with_scattering_by_density_of_states_microvolt_per_K": {"300 K": -7, "600 K": -27, "900 K": -32}, "undoped_seebeck_coefficient_by_axis_microvolt_per_K": {"a": {"300 K": -18, "600 K": -3, "900 K": -1}, "c": {"300 K": null, "600 K": -1, "900 K": -6}}, "undoped_conductivity_over_relaxation_time_1e18_per_ohm_m_s": {"300 K": 80, "600 K": 97, "900 K": 110}, "undoped_conductivity_over_relaxation_time_by_axis_1e18_per_ohm_m_s": {"a": {"300 K": 69, "600 K": 89, "900 K": 110}, "c": {"300 K": 100, "600 K": 110, "900 K": 130}}, "undoped_carriers_of_each_sign_per_cm3": {"300 K": 4.2e+20, "600 K": 5.7e+20, "900 K": 7.6e+20}, "fermi_level_below_the_valence_band_top_eV": {"300 K": [0.27, 0.27, 0.28, 0.35], "600 K": [0.27, 0.27, 0.27, 0.35], "900 K": [0.26, 0.26, 0.27, 0.34]}, "conductivity_mass_in_electron_masses": {"300 K": [0.24, 0.24, 0.24, 0.31], "600 K": [0.28, 0.28, 0.29, 0.36], "900 K": [0.35, 0.35, 0.35, 0.41]}, "seebeck_mass_in_electron_masses": {"300 K": [1.1, 1.1, 1.1, 1.7], "600 K": [1.3, 1.3, 1.3, 1.6], "900 K": [1.3, 1.3, 1.4, 1.5]}, "highest_power_factor_over_relaxation_time_1e10_W_per_m_K2_s": {"300 K": 14, "600 K": 18, "900 K": 12}, "doping_at_that_power_factor_per_cm3": {"300 K": 1e+21, "600 K": 1e+21, "900 K": 1e+21}, "seebeck_coefficient_at_that_power_factor_microvolt_per_K": {"300 K": 38, "600 K": 40, "900 K": 31}, "overlap_of_these_bands_eV": 0.5}, "structure": {"cell": {"a": 5.232, "c": 8.645}, "sites": [["Hf", "4f", "1/3", "2/3", 0.0643], ["Al", "2a", 0, 0, 0], ["Al", "6h", 0.8292, 0.6584, 0.25]], "relaxed_in": "r²SCAN", "starting_structure": "a calculated one from the Materials Project"}, "ground_state": {"method": "r²SCAN", "program": "dft", "energy_above_hull_meV_per_atom": 0, "magnetic_order": "none"}, "notes_on_the_results": {"notes": ["The bands are r²SCAN's, corrected by a fit to HSE06's own levels at 38 k-points. Near the edges the fit misses a point that is left out of it by about 7 meV, on average.", "The bands have an overlap of 0.50 eV, against an overlap of 0.47 eV in r²SCAN with spin–orbit coupling. A narrow gap or an overlap can change much with the method, and these results with it. HSE06 was made self-consistent on a thin k-mesh, which can widen a narrow gap by about 0.05 eV.", "Within 0.3 eV of their top, the valence bands have maxima at a point near k = (0.33, 0.33, 0.4) (4 valleys), at a point near k = (0.18, 0.18, 0) (6 valleys, 0.14 eV lower), at H (2 valleys, 0.21 eV lower) and at a point near k = (0.5, 0, 0.1) (6 valleys, 0.27 eV lower). Here k is in the reciprocal axes of the conventional cell. Valleys with a barrier of under 15 meV between them count as one. Where two bands cross, the interpolation can make the crossing look like a valley.", "The sums count the calculated bands' states within 1.2 eV of the band edges, with BoltzTraP2's limit on the Fermi function's argument (fd._FD_XMAX) set to 60. For the second set, our script finds the mean squared velocity at each energy in bins of 0.005 meV, on up to eight randomly shifted k-meshes.", "BoltzTraP2 interpolated the bands from 2,126 k-points that symmetry leaves distinct, and misses further points near the edges by about 4 meV. The crystal's lattice planes lie up to 8.6 Å apart, so each k-point near a band edge was put on a line of 20 across the zone, at right angles to those planes. As a check, the sums were repeated with lines of half as many, and with a Fourier series that is smoother from one line to the next, and on a coarser mesh of the interpolated bands, each time with other random shifts. That changes the given tables of Seebeck coefficients and conductivities by 5% or less, with a coefficient's size taken as at least 86 μV/K and at most 500. Any that it changes by over 5%, or doesn't give, is null, as is an axis's coefficient wherever its conductivity is. So is any mass or power factor that rests on one, or itself changes by over 10%, or whose best doping isn't settled.", "If the real crystal has a gap, even HSE06 may leave it too narrow or closed, since the structure was relaxed without one, which can move the bonds that set it.", "The undoped crystal's own electrons and holes change the coefficient by 10 μV/K or more up to 10²¹ per cm³ at 300 K, up to 10²¹ at 600 K and up to 10²¹ at 900 K, and the second set's often at heavier doping and lower temperature too. Those values, of which some even have their sign reversed, hang on the overlap, and on giving electrons and holes the same relaxation time.", "The undoped values hang on the overlap, and the coefficient above all on the assumption that electrons and holes have the same relaxation time.", "The highest power factor is sought among the dopings of 10¹⁷ to 10²¹ per cm³ that give the coefficient the carriers' own sign, and leave the Fermi level within 0.5 eV of the overlap. At 300, 600 and 900 K it is still rising at one of those limits. At 300, 600 and 900 K its coefficient is under 100 μV/K in size, so the carriers' own conduction of heat would leave a poor thermoelectric.", "The remaining notes are on the crystal's structure and ground state.", "Learned potentials relaxed some other structures of this formula and put them higher, and DFT didn't calculate them, so one may still be lower."]}, "run_times": {"this_property": ["r²SCAN+SOC single point with band energies, 27 runs (12 atoms, 320 k-points): from 13 s (bands at 8 k-points) to 2.0 min (bands at 108 k-points) on 16 vCPUs, summing to 18 min.", "Gaussian-process model of a hybrid's correction to the bands, 3 runs: 2 to 3 s each on 4 vCPUs (Intel Xeon), summing to 7 s.", "HSE06+SOC single point with band energies, 3 runs (12 atoms, 32 k-points, light settings): from 7.1 min (bands at 9 k-points) to 7.3 min (bands at 12 k-points) on 16 vCPUs (AMD EPYC), summing to 22 min.", "BoltzTraP2, band interpolation and Boltzmann transport, 4 runs (12 atoms, 12 bands): from 76 s to 2.3 min (both of those: 2,126 irreducible k-points) on 4 vCPUs, summing to 7.8 min.", "BoltzTraP2, band interpolation and search for valleys (12 atoms, 12 bands, 629 irreducible k-points): 25 s on 4 vCPUs (AMD EPYC).", "Together these used 11 vCPU-hours."]}}